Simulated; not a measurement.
{"formula": "NaZr2AsTe2", "space_group": "R-3m", "property": "surface energy and work function", "of": {"face": "(0 0 0 1)", "termination": "half a plane of Na, with Te at 2.13 Å beneath it as cut"}, "method": {"name": "r²SCAN+rVV10 on a slab", "program": "dft", "known_error": "In our r²SCAN tests, work functions were 0.2 eV too low on average and up to 0.7 (37 faces of 16 crystals), and five elements' mean surface energies within 21% of measurement; compounds' are untested."}, "notes": ["The surface stress is rough: in our test on one face of a metal, it went from 0.8 to 1.9 N/m with the mesh and the thickness.", "The cut leaves half of one plane on each side, and a face that ends in a whole plane can have very different values.", "The cut breaks 21.6 Na–Te (3.15 Å) bonds per nm², for the two new faces together.", "The slab is bare and stoichiometric. A learned potential (PET-OMat) chose its cut and starting positions, from which r²SCAN+rVV10 relaxed it. A reconstruction may have been missed, and no other thickness was tried.", "The values leave out spin–orbit coupling."], "caution": "Some of these results are doubtful; see the notes after them.", "structure": {"cell": {"a": 4.007, "c": 32.237}, "sites": [["Na", "3a", 0, 0, 0], ["Zr", "6c", 0, 0, 0.1235], ["As", "3b", 0, 0, 0.5], ["Te", "6c", 0, 0, 0.2672]], "relaxed_in": "r²SCAN+rVV10", "starting_structure": "a calculated one from the Open Quantum Materials Database", "slab": {"atoms": 12, "thickness_A": 10.7, "surface_cell": {"a": 4.01, "b": 6.94, "gamma": 90.0}}}, "values": {"surface_energy_J_per_m2": 0.63, "work_function_eV": 1.62, "tensile_surface_stress_averaged_over_directions_N_per_m": 0.1, "outer_atoms_move_out_from_slab_middle_A": {"Na": -0.33}}, "ground_state": {"method": "r²SCAN+rVV10", "program": "dft", "energy_above_hull_meV_per_atom": 0, "magnetic_order": "none"}, "notes_on_the_results": {"notes": ["Those differ slightly, which adds to the error of any difference between the runs, and can by itself fail a check."]}, "run_times": {"this_property": ["The learned potential PET-OMat, first guess at the structure, which DFT may not use (6 atoms): 8 s on 4 vCPUs (AMD EPYC).", "The learned potential PET-OMat, screening and relaxations of candidate slabs, 3 runs (at most 112 atoms): from 47 s (1 face) to 3.5 min (13 faces) on 16 vCPUs, summing to 5.2 min.", "r²SCAN+rVV10 relaxation in a fixed cell, 3 runs (cell with vacuum): from 14 s (12 atoms, 54 k-points, 5 steps) to 6.5 min (30 atoms, 36 k-points, 6 steps) on 16 vCPUs, summing to 7.4 min.", "r²SCAN+rVV10 single point (12 atoms, 112 k-points, cell with vacuum): 14 s on 16 vCPUs (AMD EPYC).", "r²SCAN+rVV10 single point, 5 runs: from 14 s (6 atoms, 1,330 k-points) to 94 s (30 atoms, 70 k-points, cell with vacuum) on 16 vCPUs, summing to 4.8 min.", "Together these used 4.7 vCPU-hours.", "These runs were for 3 cuts of its faces together."]}}